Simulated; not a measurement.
{"formula": "Nb2Se3", "space_group": "P2_1/m", "property": "relaxed structure and formation energy", "method": {"name": "r²SCAN+rVV10", "program": "dft", "known_error": "On layered crystals in our tests, it missed measured formation enthalpies by 0.08 eV per atom and volumes by 1.9% on average. Its competing phases and elements may have used any of our builds. Put on one zero, their energies agreed within 0.13 meV per atom in nine of ten, but about one magnetic run in fifty ended in another state."}, "notes": ["A learned potential took the relaxation's first steps, and DFT finished it. No distortion of lower symmetry was looked for, except any that an order of spins or orbitals brings, so the crystal may be unstable against one.", "The hull is built from a list of measured and predicted phases of these elements, in the same method. Most of those were relaxed by a learned potential and then loosely by DFT, which in a few left the potential's cell as it was.", "In our tests the cohesive energies of 22 transition metals missed by 0.4 eV per atom on average, and a compound carries its elements' errors in proportion.", "The states at the Fermi level are averaged over about 0.1 eV.", "A label such as Nb1 counts that element's sites, in the structure's order.", "A crystal with this formula and space group has been made, but this one began from another, predicted structure, and needn't have the same arrangement of atoms.", "The formation energy is relative to bcc Nb and trigonal Se."], "caution": "Some of these results are doubtful; see the notes after them.", "structure": {"cell": {"a": 7.589, "b": 3.413, "c": 8.839, "beta": 106.26}, "sites": [["Nb", "2e", 0.0323, 0.25, 0.3832], ["Nb", "2e", 0.6259, 0.25, 0.1277], ["Se", "2e", 0.0944, 0.25, 0.8507], ["Se", "2e", 0.6136, 0.25, 0.836], ["Se", "2e", 0.7278, 0.25, 0.4602]], "relaxed_in": "r²SCAN+rVV10", "before_relaxation": {"source": "a calculated one from the Alexandria database", "space_group": "P2_1/m", "cell": {"a": 7.957, "b": 3.416, "c": 9.077, "beta": 108.89}, "sites": [["Nb", "2e", 0.0246, 0.25, 0.3833], ["Nb", "2e", 0.6271, 0.25, 0.1279], ["Se", "2e", 0.101, 0.25, 0.8513], ["Se", "2e", 0.6037, 0.25, 0.8379], ["Se", "2e", 0.7362, 0.25, 0.4582]]}}, "values": {"formation_energy_eV_per_atom": -0.964, "energy_above_hull_meV_per_atom": 81, "cohesive_energy_eV_per_atom": 5.29, "band_gap_eV": 0.0, "states_at_fermi_level_per_eV_per_atom": 0.35, "unenhanced_sommerfeld_coefficient_mJ_per_K2_per_mol_of_atoms": 0.83, "density_g_per_cm3": 6.39, "volume_Å3_per_atom": 21.98, "magnetic_order": "ferromagnetic", "kind_of_order_is_decided_in_this_method": false, "net_moment_μB_per_formula_unit": 0.1, "dimensions_of_bonding": 2, "is_polar": false, "nearest_neighbours_Å": {"Nb–Se": 2.55}, "neighbours": {"Nb1": "5 Se (1 at 2.58, 2 at 2.59 and 2 at 2.65 Å) and 5 Nb (2 at 2.82, 1 at 3.27 and 2 at 3.41 Å)", "Nb2": "6 Se at 2.55 to 2.82 Å and 5 Nb (2 at 3.04, 1 at 3.27 and 2 at 3.41 Å) [NbSe₆ octahedron, uneven bonds, angles 79 to 107°]", "Se1": "4 Nb (2 at 2.65 and 2 at 2.69 Å)", "Se2": "3 Nb (1 at 2.55 and 2 at 2.58 Å)", "Se3": "4 Nb (1 at 2.58, 2 at 2.59 and 1 at 2.82 Å)"}, "lowest_mixture_of_other_formulas": [{"formula": "Nb5Se8", "space_group": "P6_3/mmc", "share_of_atoms": 0.65, "formation_energy_eV_per_atom": -1.054, "structure_is_by_analogy": true}, {"formula": "Nb3Se4", "space_group": "P6_3/m", "share_of_atoms": 0.35, "formation_energy_eV_per_atom": -1.03, "structure_is_from": "the Materials Project"}], "energy_above_that_mixture_meV_per_atom": 81}, "measured": ["Measured: Sommerfeld coefficient 1.99 mJ/(K² mol of atoms) (by relaxation calorimetry, on a flux-grown single crystal).", "Measured: band gap 0 eV (a metal, no gap).", "Measured: density 7.012 g/cm³ (Mo2S3 type, X-ray density, X-ray diffraction).", "Measured: volume 20.02 Å³/atom (diffraction)."], "notes_on_the_results": {"notes": ["Through its 5 Se, Nb1 shares a face with 1 Nb, edges with 4 Nb, and corners with 4 Nb (Nb–Se–Nb 120 to 125°). Through its 6 Se, Nb2 shares a face with 1 Nb, edges with 4 Nb, and corners with 4 Nb (Nb–Se–Nb 120 to 125°).", "The strongest bonds, judged by their lengths, form layers, and the shortest contact between those is Se–Se at 3.61 Å.", "Another structure of this formula, a measured one (COD 2107255) in space group P2_1/m too but with its atoms arranged differently, lies 52 meV per atom below the crystal. That structure has a formation energy of −1.016 eV per atom and 20.3 Å³ per atom, and is listed with 10 atoms in its primitive cell. On its own mesh of k-points, that structure's gap is zero in r²SCAN+rVV10.", "The magnetic order is undecided, since the lowest states are too close to rank with confidence. DFT often gives a metal weak moments that the real one lacks, so this one's may not be real."]}, "run_times": {"relaxation_and_ground_state": ["The learned potential PET-MAD, first guess at the structure, which DFT may not use (10 atoms): 13 s on 4 vCPUs (AMD EPYC).", "r²SCAN+rVV10 single point, 2 runs (10 atoms): 11 s (140 k-points, light settings) and 15 s (40 k-points, spin-polarised) on 4 vCPUs.", "r²SCAN+rVV10 single point, 8 runs (spin-polarised, light settings): from 7 s to 25 s (both of those: 10 atoms, 140 k-points) on 16 vCPUs (AMD EPYC), summing to 1.9 min.", "r²SCAN+rVV10 relaxation, 5 runs (10 atoms): from 17 s (180 k-points, 8 steps) to 45 s (384 k-points, spin-polarised, 5 steps) on 16 vCPUs (AMD EPYC), summing to 2.4 min.", "r²SCAN+rVV10 single point with band energies (10 atoms, 384 k-points, bands at 306 k-points, spin-polarised): 50 s on 16 vCPUs (AMD EPYC).", "Together these used 85 vCPU-minutes."]}}